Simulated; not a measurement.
{"formula": "Ba5CaAu3", "space_group": "P2/m", "property": "Mössbauer parameters", "of": {"nucleus": "197Au"}, "method": {"name": "r²SCAN", "program": "dft", "known_error": "Those of linear gold(I) were 11 to 38% too small, and those of square-planar gold(III) up to 1.9 mm/s off, most of all where the measured one is near zero."}, "notes": ["Spin–orbit coupling is left out, which can move the gradients at and beside Au. In our tests it moved some heavy elements' by next to nothing, and Bi's in Bi₂Se₃ by over half.", "Where the asymmetry is near 1, the signs and Vzz's axis say little.", "The line was fitted to shifts from −1.47 to +2.45 mm/s, so one outside that range may be further off."], "caution": "Some of these results are doubtful; see the notes after them.", "structure": {"cell": {"a": 7.64, "b": 4.759, "c": 23.055, "beta": 92.14}, "sites": [["Ba", "2m", 0.2565, 0, 0.8852], ["Ba", "2m", 0.2996, 0, 0.2375], ["Ba", "2m", 0.3157, 0, 0.5741], ["Ba", "2n", 0.175, 0.5, 0.4027], ["Ba", "2n", 0.236, 0.5, 0.0604], ["Ca", "2n", 0.2071, 0.5, 0.7295], ["Au", "1a", 0, 0, 0], ["Au", "1h", 0.5, 0.5, 0.5], ["Au", "2m", 0.0288, 0, 0.6746], ["Au", "2n", 0.481, 0.5, 0.8262]], "relaxed_in": "r²SCAN", "starting_structure": "a calculated one from the Alexandria database"}, "values": {"sites": {"Au1": {"isomer_shift_mm_per_s": null, "quadrupole_splitting_mm_per_s": -0.98, "Vzz_1e21_V_per_m2": -9.25, "asymmetry": 0.05, "Vzz_axis": "towards a neighbouring Ba"}, "Au2": {"isomer_shift_mm_per_s": null, "quadrupole_splitting_mm_per_s": -0.28, "Vzz_1e21_V_per_m2": -2.35, "asymmetry": 0.81, "Vzz_axis": "at 82° to its shortest bond (to Ba)"}, "Au3": {"isomer_shift_mm_per_s": null, "quadrupole_splitting_mm_per_s": 0.68, "Vzz_1e21_V_per_m2": 6.38, "asymmetry": 0.24, "Vzz_axis": "towards a neighbouring Ba"}, "Au4": {"isomer_shift_mm_per_s": null, "quadrupole_splitting_mm_per_s": -1.14, "Vzz_1e21_V_per_m2": -10.7, "asymmetry": 0.26, "Vzz_axis": "along its bonds to Ba and Ca"}}}, "ground_state": {"method": "r²SCAN", "program": "dft", "energy_above_hull_meV_per_atom": 14, "magnetic_order": "none", "kind_of_order_is_decided_in_this_method": false}, "notes_on_the_results": {"notes": ["The parameters are for atoms at rest. Velocities are for the γ ray of 77.3 keV. The splitting has the sign of eQVzz, for the ground level's tabulated quadrupole moment Q of +547 mb (Stone, IAEA, INDC(NDS)-0833, 2021). A site's number counts its element's sites in the structure's order.", "At Au1 the isomer shift comes out as +8.61 mm/s.", "At Au2 the isomer shift comes out as +8.77 mm/s.", "At Au2, a coarser mesh of k-points changes the quadrupole splitting by 0.02 mm/s.", "At Au3 the isomer shift comes out as +8.34 mm/s.", "At Au4 the isomer shift comes out as +8.63 mm/s.", "By Löwdin's projections in the DFT code, Au1's d orbitals hold 9.70 electrons, and dxy + dx²−y² − (dxz + dyz)/2 − dz² is 0.00, with z along the axis of Vzz; Au3's d orbitals hold 9.69 electrons, and dxy + dx²−y² − (dxz + dyz)/2 − dz² is 0.00, with z along the axis of Vzz; Au4's d orbitals hold 9.70 electrons, and dxy + dx²−y² − (dxz + dyz)/2 − dz² is 0.00, with z along the axis of Vzz. These counts move charge from anions to cations, so they compare only between sites with like neighbours, and to about 0.03 electron. A positive imbalance makes Vzz more positive, but uneven p orbitals, which aren't counted, often outweigh it.", "The isomer shift is against a source in Pt, from the density at the nucleus by a straight line that is fitted to the measured shifts of 12 sites. It misses those by nearly a fifth of their range, so the shift isn't given as a value."]}, "run_times": {"this_property": ["r²SCAN single point with electric field gradients (18 atoms, 224 k-points): 48 s on 16 vCPUs (Intel Xeon).", "r²SCAN single point with electric field gradients on a coarser k-mesh as a check (18 atoms, 126 k-points): 3.7 min on 4 vCPUs (Intel Xeon).", "r²SCAN single point (18 atoms, 126 k-points): 75 s on 16 vCPUs (Intel Xeon).", "Together these used 48 vCPU-minutes."]}}